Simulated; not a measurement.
{"formula": "KNa2TaS4", "space_group": "Pmn2_1", "property": "orbital make-up of the electronic states", "method": {"name": "r²SCAN+rVV10, with Löwdin's projections of the states", "program": "our DFT code", "known_error": "In our tests on 61 crystals, our DFT code and VASP agreed within 0.05 eV on a centre and 1 point on a share nine times in ten, but another choice of orbitals often changes a share by 10 to 60% of itself, and typically moves a centre by 0.1 eV, or by 0.3 for an early metal's d and 0.7 for a metal's p."}, "notes": ["Our DFT code projects the states on free atoms' orbitals, made orthogonal by Löwdin's method, and our own script averages over energy, so counts and shares are approximate.", "A shell's centre is the mean energy of the middle 80% of its filled states, over all its element's atoms, and its marks are the means around their 10% and 90% points. Its count includes its share of the bonds, so a formally empty shell has one too.", "Energies are from the valence-band top, and states are counted down to −17 eV. A shell may have gaps between its marks, so its centre is a mean and needn't be a level. Weight in a distant band can pull a mark far out, and the centre too.", "The shares of the highest filled and the lowest empty state are means over any states that are degenerate with them. Those within 0.3 eV can differ, since a flatter band nearby can outweigh that state.", "The rest of the states lies in shells that aren't named, such as most elements' outer s, or in no orbital, as between the atoms. Most metals' empty p shells aren't projected on, so their neighbours' counts and shares take in part of that weight.", "These states are calculated without spin–orbit coupling, which would split Ta 5d.", "The remaining notes are on the crystal's structure and ground state.", "The gap in r²SCAN+rVV10 is typically 20 to 30% too narrow, by our tests."], "values": {"filled_shells": {"K 3p": {"electrons_per_atom": 6.0, "centre_eV": -12.68, "lower_mark_eV": -12.8, "upper_mark_eV": -12.3}, "Ta 5d": {"electrons_per_atom": 3.6, "centre_eV": null, "lower_mark_eV": null, "upper_mark_eV": -1.4}, "S 3p": {"electrons_per_atom": 4.9, "centre_eV": -1.51, "lower_mark_eV": -2.8, "upper_mark_eV": -0.3}}, "shares_within_0.3_eV_of_the_valence_band_top_percent": {"S 3p": 98, "Ta 5d": 1, "the rest": 2}, "shares_within_0.3_eV_of_the_conduction_band_bottom_percent": {"Ta 5d": 62, "S 3p": 23, "the rest": 15}, "shares_of_the_highest_filled_state_percent": {"S 3p": 99, "the rest": 1}, "shares_of_the_lowest_empty_state_percent": {"Ta 5d": 65, "S 3p": 15, "the rest": 20}}, "structure": {"cell": {"a": 10.663, "b": 6.369, "c": 6.021}, "sites": [["K", "2a", 0, 0.1822, 0], ["Na", "4b", 0.2504, 0.2462, 0.5183], ["Ta", "2a", 0, 0.6626, 0.4302], ["S", "2a", 0, 0.3134, 0.5051], ["S", "2a", 0, 0.6804, 0.0545], ["S", "4b", 0.189, 0.7997, 0.541]], "relaxed_in": "r²SCAN+rVV10", "starting_structure": "a calculated one from the Alexandria database"}, "ground_state": {"method": "r²SCAN+rVV10", "program": "our DFT code", "energy_above_hull_meV_per_atom": 24, "magnetic_order": "none"}, "notes_on_the_results": {"notes": ["Part of Ta 5d lies far down, among the s bands, which pull its lower mark down to −8.3 eV, and can pull its centre too, which comes out at −2.57 eV, so neither is given as a value.", "The highest energy at which K 3p holds most of the states is −12.61 eV, and the next band begins 0.60 eV above that."]}, "run_times": {"this_property": ["Our DFT code, r²SCAN+rVV10 single point with density of states (16 atoms, 48 k-points, 486-point k-mesh for the density of states): 47 s on 16 vCPUs (Intel Xeon)."]}}